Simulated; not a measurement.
{"formula": "Ca3AsN", "space_group": "Pnma", "property": "spin–orbit splittings at the band edges", "method": {"name": "r²SCAN with spin–orbit coupling", "program": "dft", "known_error": "In our tests on 11 semiconductors with no atom heavier than tellurium, r²SCAN's split-off energies were typically 5% under the measured ones (in Carrier and Wei, arXiv:cond-mat/0403409), while its gaps are usually too narrow, and its spin splittings have had only one test against measurement (Sakano et al., arXiv:1205.3005)."}, "notes": ["The bands, and so the gap, were made self-consistent with spin–orbit coupling, with no atom moved.", "The crystal has an inversion, which with time reversal keeps every level twofold, so no band's spins are split.", "The remaining notes are on the crystal's structure and ground state.", "The gap in r²SCAN is typically 20 to 30% too narrow, by our tests."], "values": {"r²SCAN_gap_without_the_coupling_eV": 1.26, "r²SCAN_gap_with_the_coupling_eV": 1.24, "valence_top_at": "Γ", "conduction_bottom_at": "Γ", "valence_split_off_energy_eV": 0.1, "valence_spin_splitting_meV": 0, "valence_spin_splitting_coefficient_α_eV_Å": 0, "conduction_spin_splitting_meV": 0, "conduction_spin_splitting_coefficient_α_eV_Å": 0}, "structure": {"cell": {"a": 6.699, "b": 9.502, "c": 6.701}, "sites": [["Ca", "4c", 0.0062, 0.25, 0.0396], ["Ca", "8d", 0.2186, 0.0204, 0.7186], ["As", "4c", 0.4835, 0.25, -0.0018], ["N", "4a", 0, 0, 0]], "relaxed_in": "r²SCAN", "starting_structure": "a measured one from the Crystallography Open Database"}, "ground_state": {"method": "r²SCAN", "program": "dft", "energy_above_hull_meV_per_atom": 0, "magnetic_order": "none"}, "notes_on_the_results": {"notes": ["Without the coupling, the valence edge at Γ has three levels within 49 meV. With it, the second pair of levels there lies 30 meV lower than the first, and the third 121 meV lower. That fits one threefold level which the crystal field has split, with a split-off energy of 101 meV, though the levels' orbitals weren't examined.", "Without the coupling, the conduction edge isn't a threefold level that lies clear of the other bands, so it gets no split-off energy."]}, "run_times": {"this_property": ["r²SCAN+SOC single point with band energies (20 atoms, 24 k-points, with a search for the band edges): 7.5 min on 16 vCPUs (Intel Xeon)."]}}